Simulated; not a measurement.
{"formula": "MoNiAu2", "space_group": "P4mm", "property": "orbital make-up of the electronic states", "method": {"name": "r²SCAN, with Löwdin's projections of the states", "program": "our DFT code", "known_error": "In our tests on 61 crystals, our DFT code and VASP agreed within 0.05 eV on a centre and 1 point on a share nine times in ten, but another choice of orbitals often changes a share by 10 to 60% of itself, and typically moves a centre by 0.1 eV, or by 0.3 for an early metal's d and 0.7 for a metal's p."}, "notes": ["Our DFT code projects the states on free atoms' orbitals, made orthogonal by Löwdin's method, and our own script averages over energy, so counts and shares are approximate.", "A shell's centre is the mean energy of the middle 80% of its filled states, over all its element's atoms, and its marks are the means around their 10% and 90% points. Its count includes its share of the bonds, so a formally empty shell has one too.", "Energies are from the Fermi level, and states are counted down to −12 eV, or −17 for Mo 4d. A shell may have gaps between its marks, so its centre is a mean and needn't be a level. Weight in a distant band can pull a mark far out, and the centre too.", "Densities of states are of both spins, and are converged to about 5%, except beside narrow peaks and in dips. Those at the Fermi level are averaged over about 0.1 eV, so beside a steep edge they take in its tail.", "The rest of the states lies in shells that aren't named, such as most elements' outer s, or in no orbital, as between the atoms. Most metals' empty p shells aren't projected on, so their neighbours' counts and shares take in part of that weight.", "These states are calculated without spin–orbit coupling, which would split Au 5d."], "values": {"filled_shells": {"Mo 4d": {"electrons_per_atom": 5.3, "centre_eV": -2.7, "lower_mark_eV": -5.6, "upper_mark_eV": -0.5}, "Ni 3d": {"electrons_per_atom": 8.8, "centre_eV": -1.96, "lower_mark_eV": -3.8, "upper_mark_eV": -0.8}, "Au 5d": {"electrons_per_atom": 9.7, "centre_eV": -4.78, "lower_mark_eV": -6.7, "upper_mark_eV": -2.5}}, "states_at_the_fermi_level_per_eV_per_atom": 0.69, "mean_states_per_eV_per_atom_in_ranges_from_the_fermi_level": {"−1.5 to 0 eV": 1.04, "−0.3 to 0 eV": 0.64, "0 to 0.3 eV": 0.72, "0 to 1.5 eV": 0.61}, "shares_at_the_fermi_level_percent": {"Mo 4d": 45, "Ni 3d": 25, "Au 5d": 12, "the rest": 17}, "states_at_the_fermi_level_per_eV_per_atom_of_its_element": {"Mo 4d": 1.26, "Ni 3d": 0.7, "Au 5d": 0.16}}, "structure": {"cell": {"a": 2.766, "c": 7.92}, "sites": [["Mo", "1a", 0, 0, 0], ["Ni", "1b", 0.5, 0.5, 0.2079], ["Au", "1a", 0, 0, 0.4445], ["Au", "1b", 0.5, 0.5, 0.7324]], "relaxed_in": "r²SCAN", "starting_structure": "a calculated one from the Alexandria database"}, "ground_state": {"method": "r²SCAN", "program": "our DFT code", "energy_above_hull_meV_per_atom": 111, "magnetic_order": "none"}, "notes_on_the_results": {"notes": ["Within 1.5 eV of the Fermi level the density of states, per eV and atom and averaged over about 0.1 eV, is highest (1.89) at the lower end of that range. Within 1.5 eV of the Fermi level it is lowest (0.38) at +0.65 eV."]}, "run_times": {"this_property": ["Our DFT code, r²SCAN single point with density of states (4 atoms, 845 k-points, 5,184-point k-mesh for the density of states): 36 s on 4 vCPUs (AMD EPYC)."]}}